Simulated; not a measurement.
{"formula": "La4GePS2", "space_group": "P2/m", "property": "relaxed structure and formation energy", "method": {"name": "r²SCAN+rVV10", "program": "dft"}, "notes": ["A learned potential took the relaxation's first steps, and DFT finished it. No distortion of lower symmetry was looked for, except any that an order of spins or orbitals brings, so the crystal may be unstable against one.", "The hull is built from a list of measured and predicted phases of these elements, in the same method. Most of those were relaxed by a learned potential and then loosely by DFT, which in a few left the potential's cell as it was.", "The states at the Fermi level are averaged over about 0.1 eV.", "A label such as La1 counts that element's sites, in the structure's order.", "Our list of phases has no other structure of this formula, so none was compared."], "values": {"formation_energy_eV_per_atom": -1.969, "energy_above_hull_meV_per_atom": 12, "cohesive_energy_eV_per_atom": 5.8, "band_gap_eV": 0.0, "states_at_fermi_level_per_eV_per_atom": 0.27, "unenhanced_sommerfeld_coefficient_mJ_per_K2_per_mol_of_atoms": 0.63, "density_g_per_cm3": 5.49, "volume_Å3_per_atom": 27.35, "magnetic_order": "none", "dimensions_of_bonding": 3, "is_polar": false, "nearest_neighbours_Å": {"La–P": 2.99, "La–Ge": 3.0, "La–S": 3.01}, "neighbours": {"La1": "2 P at 2.99 Å, 1 Ge at 3.00 Å and 3 S (1 at 3.03 and 2 at 3.04 Å)", "La2": "1 P at 3.00 Å, 2 Ge at 3.01 Å and 3 S (2 at 3.01 and 1 at 3.03 Å) [LaPS₃, with angles of 90 and 180°]", "Ge": "6 La (2 at 3.00 and 4 at 3.01 Å) [octahedron]", "P": "6 La (4 at 2.99 and 2 at 3.00 Å)", "S1": "6 La (2 at 3.03 and 4 at 3.04 Å)", "S2": "6 La (4 at 3.01 and 2 at 3.03 Å)"}, "lowest_mixture_of_other_formulas": [{"formula": "La3GeS2", "space_group": "Immm", "share_of_atoms": 0.375, "formation_energy_eV_per_atom": -2.019, "structure_is_by_analogy": true}, {"formula": "La3P2S", "space_group": "Immm", "share_of_atoms": 0.375, "formation_energy_eV_per_atom": -2.094, "structure_is_from": "Alexandria"}, {"formula": "La2GeS", "space_group": "I4_1/amd", "share_of_atoms": 0.25, "formation_energy_eV_per_atom": -1.758, "structure_is_from": "Alexandria"}], "energy_above_that_mixture_meV_per_atom": 12}, "structure": {"cell": {"a": 7.353, "b": 4.273, "c": 7.394, "beta": 109.65}, "sites": [["La", "2m", 0.2453, 0, 0.7472], ["La", "2n", 0.2483, 0.5, 0.2512], ["Ge", "1a", 0, 0, 0], ["P", "1f", 0, 0.5, 0.5], ["S", "1e", 0.5, 0.5, 0], ["S", "1g", 0.5, 0, 0.5]], "relaxed_in": "r²SCAN+rVV10", "before_relaxation": {"source": "a calculated one from the Alexandria database", "space_group": "P2/m", "cell": {"a": 7.363, "b": 4.28, "c": 7.403, "beta": 109.61}, "sites": [["La", "2m", 0.2457, 0, 0.7463], ["La", "2n", 0.2492, 0.5, 0.252], ["Ge", "1a", 0, 0, 0], ["P", "1f", 0, 0.5, 0.5], ["S", "1e", 0.5, 0.5, 0], ["S", "1g", 0.5, 0, 0.5]]}}, "notes_on_the_results": {"notes": ["Through its 2 P and 3 S, La1 shares edges with 8 La, and corners with 9 La (La–P/S–La 90 to 180°). Through its 1 P and 3 S, La2 shares edges with 5 La, and corners with 10 La (La–P/S–La 90 to 180°). That count leaves out Ge.", "The formation energy is relative to double hcp La, diamond Ge, black P (measured enthalpies usually start from red P or else from white P, which lies higher) and orthorhombic S₈.", "No lower state came from starting with parallel spins."], "on_the_method": {"known_error": "On compounds with a large volume per atom in our tests, it missed measured formation enthalpies by 0.06 eV per atom and volumes by 1.7% on average. Its competing phases and elements may have used any of our builds. Put on one zero, their energies agreed within 0.13 meV per atom in nine of ten, but about one magnetic run in fifty ended in another state."}}, "run_times": {"relaxation_and_ground_state": ["The learned potential PET-MAD, first guess at the structure, which DFT may not use (8 atoms): 9 s on 4 vCPUs (Intel Xeon).", "r²SCAN+rVV10 single point, 2 runs (8 atoms): 11 s (144 k-points, light settings) and 13 s (48 k-points, spin-polarised) on 4 vCPUs (AMD EPYC).", "r²SCAN+rVV10 single point, 3 runs (8 atoms): from 6 s (144 k-points, spin-polarised, light settings) to 9 s (384 k-points) on 16 vCPUs (AMD EPYC), summing to 22 s.", "r²SCAN+rVV10 relaxation (8 atoms, 168 k-points, 5 steps): 12 s on 16 vCPUs (AMD EPYC).", "r²SCAN+rVV10 single point with band energies (8 atoms, 224 k-points, bands at 299 k-points): 14 s on 16 vCPUs (AMD EPYC).", "Together these used 15 vCPU-minutes."]}}